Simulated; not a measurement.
{"formula": "C26H46O4", "space_group": "P-1", "property": "spin–orbit splittings at the band edges", "method": {"name": "r²SCAN with spin–orbit coupling", "program": "dft", "known_error": "In our tests on 11 semiconductors with no atom heavier than tellurium, r²SCAN's split-off energies were typically 5% under the measured ones (in Carrier and Wei, arXiv:cond-mat/0403409), while its gaps are usually too narrow, and its spin splittings have had only one test against measurement (Sakano et al., arXiv:1205.3005)."}, "notes": ["The bands, and so the gap, were made self-consistent with spin–orbit coupling, with no atom moved.", "The crystal has an inversion, which with time reversal keeps every level twofold, so no band's spins are split.", "Coordinates of k are in the reciprocal axes of the conventional cell.", "The remaining notes are on the crystal's structure and ground state.", "In a crystal of molecules, the gap in r²SCAN+rVV10 was typically 35 to 45% narrower than by G₀W₀ in our tests."], "values": {"r²SCAN_gap_without_the_coupling_eV": 3.73, "r²SCAN_gap_with_the_coupling_eV": 3.73, "valence_top_at": "zone-boundary point k = (0, 0, 0.5)", "conduction_bottom_at": "zone-boundary point k = (0.5, −0.5, 0)", "valence_spin_splitting_meV": 0, "valence_spin_splitting_coefficient_α_eV_Å": 0, "conduction_spin_splitting_meV": 0, "conduction_spin_splitting_coefficient_α_eV_Å": 0}, "structure": {"cell": {"a": 6.396, "b": 8.581, "c": 11.227, "alpha": 106.98, "beta": 91.86, "gamma": 95.55}, "sites": [["C", "2i", 0.01, 0.4268, 0.301], ["C", "2i", 0.015, 0.2431, 0.8689], ["C", "2i", 0.1488, 0.1929, 0.9633], ["C", "2i", 0.1832, 0.8751, 0.1797], ["C", "2i", 0.1938, 0.6808, 0.7474], ["C", "2i", 0.2924, 0.1998, 0.531], ["C", "2i", 0.3069, 0.4305, 0.4374], ["C", "2i", 0.3114, -0.0004, 0.6326], ["C", "2i", 0.3205, 0.6254, 0.8415], ["C", "2i", 0.3484, 0.3089, 0.0128], ["C", "2i", 0.4013, 0.3557, 0.5172], ["C", "2i", 0.4054, 0.5738, 0.4204], ["C", "2i", 0.4776, 0.2606, 0.11], ["H", "2i", 0.0185, 0.449, 0.6454], ["H", "2i", 0.028, 0.6331, 0.0877], ["H", "2i", 0.0541, 0.1837, 0.0413], ["H", "2i", 0.1078, 0.4358, 0.2242], ["H", "2i", 0.1106, 0.2526, 0.7916], ["H", "2i", 0.1442, 0.9995, 0.2241], ["H", "2i", 0.1276, 0.2145, 0.5536], ["H", "2i", 0.1565, 0.8061, 0.7906], ["H", "2i", 0.1466, 0.0027, 0.6565], ["H", "2i", 0.1915, 0.0688, 0.9201], ["H", "2i", 0.2253, 0.6209, 0.9202], ["H", "2i", 0.2775, 0.8385, 0.2478], ["H", "2i", 0.2823, 0.8815, 0.1033], ["H", "2i", 0.2881, 0.6835, 0.6683], ["H", "2i", 0.2849, 0.1016, 0.4415], ["H", "2i", 0.3187, 0.903, 0.5443], ["H", "2i", 0.3076, 0.4342, 0.0533], ["H", "2i", 0.335, 0.6328, 0.3586], ["H", "2i", 0.359, 0.5003, 0.7988], ["H", "2i", 0.4029, 0.9721, 0.706], ["H", "2i", 0.3818, 0.257, 0.1887], ["H", "2i", 0.4447, 0.3136, 0.9346], ["H", "2i", 0.4829, 0.8651, 0.9303], ["O", "2i", 0.118, 0.3529, 0.38], ["O", "2i", 0.4003, 0.1533, 0.6245]], "relaxed_in": "r²SCAN+rVV10", "starting_structure": "a measured one from the Crystallography Open Database"}, "ground_state": {"method": "r²SCAN+rVV10", "program": "dft", "energy_above_hull_meV_per_atom": 111, "magnetic_order": "none"}, "notes_on_the_results": {"notes": ["Without the coupling, neither edge is a threefold level that lies clear of the other bands, so no split-off energy is given.", "The remaining notes are on the crystal's structure and ground state.", "Its volume ends 10% smaller than in the measured structure from which it began. The calculation leaves out thermal and zero-point expansion."]}, "run_times": {"this_property": ["r²SCAN single point, 2 runs (76 atoms): 8 s (24 k-points) and 11 s (72 k-points) on 16 vCPUs (AMD EPYC).", "r²SCAN single point with band energies, 2 runs (76 atoms, 24 k-points): 14 s (bands at 29 k-points) and 19 s (bands at 82 k-points) on 16 vCPUs (AMD EPYC).", "r²SCAN+SOC single point with band energies (76 atoms, 24 k-points, with a search for the band edges over many further k-points): 18 s on 16 vCPUs (AMD EPYC).", "Together these used 19 vCPU-minutes."]}}